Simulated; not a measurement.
{"formula": "Ba2GeSbTe5", "space_group": "Cmc2_1", "property": "electric field gradients and quadrupole couplings", "method": {"name": "r²SCAN+rVV10", "program": "dft", "known_error": "In our tests on 74 crystals, 83 quadrupole couplings of various elements lay typically 10% from the measured ones, and within 25% four times in five, though small ones can be far off."}, "notes": ["The gradients are for atoms at rest. Vzz is the tensor's principal value of largest size. A coupling is the size of eQVzz/h, for the isotope's tabulated quadrupole moment Q (Stone, IAEA, INDC(NDS)-0833, 2021). A site's number counts its element's sites in the structure's order.", "Spin–orbit coupling is left out, which can move the gradients at and beside Sb and Te. In our tests it moved some heavy elements' by next to nothing, and Bi's in Bi₂Se₃ by over half."], "caution": "Some of these results are doubtful; see the notes after them.", "structure": {"cell": {"a": 4.809, "b": 20.027, "c": 13.29}, "sites": [["Ba", "4a", 0, 0.1144, 0], ["Ba", "4a", 0, 0.1219, 0.3749], ["Ge", "4a", 0, 0.4384, 0.2451], ["Sb", "4a", 0, 0.211, 0.6624], ["Te", "4a", 0, 0.0425, 0.6562], ["Te", "4a", 0, 0.2873, 0.017], ["Te", "4a", 0, 0.3127, 0.3191], ["Te", "4a", 0, 0.3534, 0.6859], ["Te", "4a", 0, 0.5004, 0.4191]], "relaxed_in": "r²SCAN+rVV10", "starting_structure": "a calculated one from the Alexandria database"}, "values": {"sites": {"Ba1": {"Vzz_1e21_V_per_m2": 5.3, "asymmetry": 0.53, "isotope": "137Ba", "quadrupole_coupling_size_MHz": 30.2, "highest_NQR_line_MHz": 15.8}, "Ba2": {"Vzz_1e21_V_per_m2": -6.34, "asymmetry": 0.55, "isotope": "137Ba", "quadrupole_coupling_size_MHz": 36.2, "highest_NQR_line_MHz": 19.0}, "Ge": {"Vzz_1e21_V_per_m2": -4.35, "asymmetry": 0.62, "isotope": "73Ge", "quadrupole_coupling_size_MHz": 20.6, "highest_NQR_line_MHz": 3.33}, "Sb": {"Vzz_1e21_V_per_m2": -10.0, "asymmetry": 0.62, "Vzz_axis": "along b (towards a neighbouring Te)", "isotope": "121Sb", "quadrupole_coupling_size_MHz": 131, "highest_NQR_line_MHz": 37.0}, "Te1": {"Vzz_1e21_V_per_m2": 50.5, "asymmetry": 0.26}, "Te2": {"Vzz_1e21_V_per_m2": -35.5, "asymmetry": 0.7}, "Te3": {"Vzz_1e21_V_per_m2": 23.4, "asymmetry": 0.52}, "Te4": {"Vzz_1e21_V_per_m2": 43.3, "asymmetry": 0.02}, "Te5": {"Vzz_1e21_V_per_m2": 46.3, "asymmetry": 0.06}}}, "ground_state": {"method": "r²SCAN+rVV10", "program": "dft", "energy_above_hull_meV_per_atom": 26, "magnetic_order": "none"}, "notes_on_the_results": {"notes": ["By Löwdin's projections, Sb's p orbital along the axis of Vzz holds 0.91 electrons, and the two across it 0.87 each on average. These counts move charge from anions to cations, so they compare only between sites with like neighbours, and to about 0.03 electron. In our tests an imbalance of under 0.2 electron followed the gradient poorly.", "At Ba1, Ba2, Ge, Te1, Te2, Te3, Te4 and Te5, a coarser mesh of k-points may change the gradient by up to a quarter, or by 0.04 × 10²¹ V/m² where it is small."]}, "run_times": {"this_property": ["r²SCAN+rVV10 single point with electric field gradients, 2 runs (18 atoms): 46 s (320 k-points) and 56 s (144 k-points) on 16 vCPUs.", "r²SCAN+rVV10 single point (18 atoms, 144 k-points): 72 s on 16 vCPUs (Intel Xeon).", "Together these used 46 vCPU-minutes."]}}